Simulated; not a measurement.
{"formula": "MgZn2TeO6", "space_group": "C2/c", "property": "band gap under pressure", "method": {"name": "r²SCAN, from cells of slightly less and more volume with the shape and atoms relaxed, at 0 K", "program": "dft", "known_error": "In our tests of r²SCAN on nine mostly stiff crystals without moments, the gap's dE/d ln V was on average 1.0 eV from the measured one and its dE/dP 7 meV per GPa, though a soft crystal's error per GPa can be many times that."}, "notes": ["The slopes leave out spin–orbit coupling, which can change them.", "The remaining notes are on the crystal's structure and ground state.", "The gap of an oxide of Zn, Cd, In or tetravalent Sn in r²SCAN is often half the real one."], "caution": "The crystal's structure or ground state is in some doubt; see the notes after the results.", "structure": {"cell": {"a": 10.676, "b": 8.865, "c": 5.637, "beta": 110.11}, "sites": [["Mg", "4e", 0, 0.0944, 0.25], ["Zn", "8f", 0.2052, 0.4227, 0.1463], ["Te", "4e", 0, 0.7435, 0.25], ["O", "8f", 0.0877, 0.2493, 0.1061], ["O", "8f", 0.1054, 0.089, 0.6781], ["O", "8f", 0.1362, 0.4029, 0.7661]], "relaxed_in": "r²SCAN", "starting_structure": "a calculated one from the Alexandria database"}, "values": {"gap_slope_with_pressure_meV_per_GPa": 39.7, "gap_slope_with_log_volume_eV": -3.17, "least_direct_gap_slope_with_log_volume_eV": -3.14, "hydrostatic_bulk_modulus_GPa": 79.9}, "ground_state": {"method": "r²SCAN", "program": "dft", "energy_above_hull_meV_per_atom": 89, "band_gap_eV": 2.42, "band_gap_with_spin_orbit_eV": 2.42, "magnetic_order": "none"}, "notes_on_the_results": {"notes": ["With 2% less and more volume (steps of 0.02 in ln V), and the shape and atoms relaxed, the pressure changes by +1.75 and −1.45 GPa, which is a bulk modulus of 79.9 GPa. Each 1% of volume changes a by 0.19%, b by −0.02% and c by 0.88%, and the angles too.", "The r²SCAN gap changes by +66 meV when squeezed and by −61 meV when stretched, so dE/d ln V is −3.17 eV and dE/dP is 39.7 meV per GPa.", "The least direct gap changes by +59 meV when squeezed and by −66 meV when stretched, so its dE/d ln V is −3.14 eV and its dE/dP is 39.3 meV per GPa.", "The remaining notes are on the crystal's structure and ground state.", "The crystal lies 89 meV per atom above another structure of this formula, one built by analogy with a form of Zn₂CoTeO₆, in space group C2/c too but with its atoms arranged differently."]}, "run_times": {"this_property": ["r²SCAN relaxation in a fixed cell, 9 runs (20 atoms, 168 k-points): from 15 s (2 steps) to 40 s (6 steps) on 16 vCPUs (Intel Xeon), summing to 4.2 min.", "r²SCAN single point with band energies, 3 runs (20 atoms, 36 k-points, bands at 59 k-points): 9 to 20 s each on 16 vCPUs (Intel Xeon), summing to 49 s.", "Together these used 81 vCPU-minutes."]}}